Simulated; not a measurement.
{"formula": "Hf2MoFe3", "space_group": "R-3m", "property": "altermagnetism and spin splitting", "method": {"name": "r²SCAN", "program": "dft", "known_error": "Its classing of a given order agreed with a second analysis for all 137 antiferromagnets in our tests, so it is as sure as the calculated order and structure."}, "notes": ["The values leave out spin–orbit coupling.", "The remaining notes are on the crystal's structure and ground state.", "r²SCAN puts the magnetic metals Cr, Fe and Co too low in energy beside many of their compounds, so one that has been made can seem unstable, most of all where that element is among its competing phases.", "r²SCAN can give a metal moments that are too large, or that the real one lacks, and can choose the wrong order."], "values": {"is_altermagnet": false, "largest_spin_moment_within_a_sphere_μB": 2.44}, "structure": {"cell": {"a": 5.05, "c": 12.481}, "sites": [["Hf", "6c", 0, 0, 0.376], ["Mo", "3a", 0, 0, 0], ["Fe", "9d", 0.5, 0, 0.5]], "relaxed_in": "r²SCAN", "starting_structure": "a calculated one from the Alexandria database"}, "ground_state": {"method": "r²SCAN", "program": "dft", "energy_above_hull_meV_per_atom": 87, "magnetic_order": "antiferromagnetic"}, "notes_on_the_results": {"notes": ["In the calculated order, spins are parallel out to 4.37 Å, and opposed in all of the Fe–Fe pairs at 4.41 Å and in none at 5.05 Å. The real crystal's pattern can be another.", "It isn't an altermagnet, since a translation takes one spin's atoms to the other's, which makes the two spins' bands the same at every k-point. None of the orders that were searched is one."]}}